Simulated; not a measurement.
{"formula": "Sc6TcTl2", "space_group": "P-62m", "property": "relaxed structure and formation energy", "method": {"name": "r²SCAN", "program": "our DFT code", "known_error": "On alloys and other crystals with few anions or none in our tests, it missed measured formation enthalpies by 0.05 eV per atom and volumes by 1.5% on average. Its competing phases and elements may have used any of our builds. Put on one zero, their energies agreed within 0.13 meV per atom in nine of ten, but about one magnetic run in fifty ended in another state."}, "notes": ["A learned potential took the relaxation's first steps, and DFT finished it. No distortion of lower symmetry was looked for, except any that an order of spins or orbitals brings, so the crystal may be unstable against one.", "The values with spin–orbit coupling rest on a further run, with no atom moved and the spins started along c. All the others leave it out. In our tests on six compounds, our DFT code and VASP differed by 0.01 eV per atom on average in the coupling's effect on the formation energy.", "The hull is built from a list of measured and predicted phases of these elements, in the same method. Most of those were relaxed by a learned potential and then loosely by DFT, which in a few left the potential's cell as it was.", "In our tests the cohesive energies of 22 transition metals missed by 0.4 eV per atom on average, and a compound carries its elements' errors in proportion.", "Without spin–orbit coupling, which lowers free atoms of Tl, Pb, Bi and Po, the cohesive energy is too high.", "The density takes Tc's mass number as 98.", "The states at the Fermi level are averaged over about 0.1 eV.", "A label such as Sc1 counts that element's sites, in the structure's order.", "The formation energy is relative to hcp Sc (ferromagnetic in r²SCAN, unlike the real metal; the moments lower that metal by about 40 meV per Sc atom), hcp Tc and hcp Tl.", "Our list of phases has no other structure of this formula, so none was compared.", "Technetium has no stable isotope, so this crystal is radioactive."], "caution": "Some of these results are doubtful; see the notes after them.", "values": {"formation_energy_eV_per_atom": -0.316, "energy_above_hull_meV_per_atom": 1, "cohesive_energy_eV_per_atom": 4.16, "band_gap_eV": 0.0, "states_at_fermi_level_per_eV_per_atom": 0.87, "unenhanced_sommerfeld_coefficient_mJ_per_K2_per_mol_of_atoms": 2.04, "density_g_per_cm3": 6.33, "volume_Å3_per_atom": 22.64, "magnetic_order": "ferrimagnetic", "kind_of_order_is_decided_in_this_method": true, "net_moment_μB_per_formula_unit": 1.65, "formation_energy_with_spin_orbit_eV_per_atom": -0.348, "band_gap_with_spin_orbit_eV": 0.0, "states_at_fermi_level_with_spin_orbit_per_eV_per_atom": 0.9, "dimensions_of_bonding": 3, "is_polar": false, "nearest_neighbours_Å": {"Sc–Tc": 2.67, "Sc–Tl": 3.08}, "neighbours": {"Sc1": "4 Tl at 3.09 Å, 1 Tc at 3.09 Å and 6 Sc (4 at 3.28 and 2 at 3.48 Å)", "Sc2": "2 Tc at 2.67 Å (88° apart), 2 Tl at 3.08 Å and 8 Sc (4 at 3.28, 2 at 3.33 and 2 at 3.48 Å)", "Tc": "9 Sc (6 at 2.67 and 3 at 3.09 Å)", "Tl": "9 Sc (3 at 3.08 and 6 at 3.09 Å)"}, "shortest_distances_of_other_pairs_Å": {"Tc–Tc": 3.72, "Tl–Tl": 3.72}, "lowest_mixture_of_other_formulas": [{"formula": "Sc2Tl", "space_group": "P6_3/mmc", "share_of_atoms": 0.667, "formation_energy_eV_per_atom": -0.372, "structure_is_by_analogy": true}, {"formula": "Sc3Tc", "space_group": "Cmcm", "share_of_atoms": 0.267, "formation_energy_eV_per_atom": -0.177, "structure_is_from": "OQMD"}, {"formula": "ScTc2", "space_group": "P6_3/mmc", "share_of_atoms": 0.067, "formation_energy_eV_per_atom": -0.324, "structure_is_from": "the Materials Project"}], "energy_above_that_mixture_meV_per_atom": 1}, "structure": {"cell": {"a": 7.953, "c": 3.72}, "sites": [["Sc", "3f", 0.3883, 0, 0], ["Sc", "3g", 0.7586, 0, 0.5], ["Tc", "1a", 0, 0, 0], ["Tl", "2d", "1/3", "2/3", 0.5]], "relaxed_in": "r²SCAN", "before_relaxation": {"source": "a calculated one from the Open Quantum Materials Database", "space_group": "P-62m", "cell": {"a": 8.028, "c": 3.657}, "sites": [["Sc", "3f", 0.381, 0, 0], ["Sc", "3g", 0.7568, 0, 0.5], ["Tc", "1a", 0, 0, 0], ["Tl", "2d", "1/3", "2/3", 0.5]]}}, "notes_on_the_results": {"notes": ["The relaxed crystal is itself among the listed phases, one from Alexandria.", "DFT often gives a metal weak moments that the real one lacks, so this one's may not be real."]}, "run_times": {"relaxation_and_ground_state": ["The learned potential PET-MAD, first guess at the structure, which DFT may not use (9 atoms): 12 s on 4 vCPUs (AMD EPYC).", "Our DFT code, r²SCAN single point, 7 runs (9 atoms): from 15 s (250 k-points, light settings) to 1.8 min (250 k-points, spin-polarised, light settings) on 4 vCPUs (Intel Xeon), summing to 7.1 min.", "Our DFT code, r²SCAN single point, 4 runs (spin-polarised): from 46 s (9 atoms, 637 k-points) to 91 s (18 atoms, 180 k-points, light settings) on 16 vCPUs (Intel Xeon), summing to 4.5 min.", "Our DFT code, r²SCAN relaxation (9 atoms, 250 k-points, spin-polarised, 5 steps): 29 s on 16 vCPUs (Intel Xeon).", "Our DFT code, r²SCAN single point with band energies (9 atoms, 637 k-points, bands at 132 k-points, spin-polarised): 57 s on 16 vCPUs (Intel Xeon).", "Our DFT code, r²SCAN single point with density of states (9 atoms, 128 k-points, 1,024-point k-mesh for the density of states, spin-polarised): 27 s on 16 vCPUs (Intel Xeon).", "Our DFT code, r²SCAN+SOC single point with density of states (9 atoms, 128 k-points, 1,024-point k-mesh for the density of states): 48 s on 16 vCPUs (Intel Xeon).", "Together these used 2.4 vCPU-hours."]}}